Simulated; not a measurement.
{"formula": "Tl2Te", "space_group": "C2/c", "property": "relaxed structure and ground state", "method": {"name": "BEEF-vdW", "program": "VASP 6.6.1", "in_general": "The crystal is relaxed with density functional theory in VASP, a plane-wave PAW code, using BEEF-vdW, a nonlocal van der Waals functional that was trained on molecules, solids and surfaces, with spin. DFT starts from a learned potential's guess (PET-MAD or PET-OMat) where that lies near the starting structure, and from the starting structure too where the guess goes far. A few collinear magnetic orders are tried wherever a moment survives, and the relaxation keeps the starting symmetry unless such an order lowers it. All this is at 0 K, for perfectly ordered crystals, without zero-point energy, spin–orbit coupling or a Hubbard U. VASP gives the energies, forces and stresses, and our own optimiser moves the atoms and the cell, with the stress corrected for the finite cutoff.", "caveats": ["Spin–orbit coupling, which is left out, may narrow or close this gap. In our tests on 202 insulators with thallium, pooled over methods from PBE and r²SCAN to hybrids and G₀W₀, it took 0.15 eV off the gap in the median, and up to 1.0."]}, "values": {"volume_Å3_per_atom": 38.09, "density_g_per_cm3": 7.79, "formation_energy_eV_per_atom": -0.328, "band_gap_eV": 0.83, "least_direct_gap_eV": 0.83, "magnetic_order": "none"}, "structure": {"cell": {"a": 16.572, "b": 9.358, "c": 32.798, "beta": 98.74}, "sites": [["Tl", "8f", 0.0054, 0.2267, 0.1484], ["Tl", "8f", 0.0416, 0.272, 0.8098], ["Tl", "8f", 0.0881, 0.1144, 0.5883], ["Tl", "8f", 0.0761, 0.4248, 0.9273], ["Tl", "8f", 0.1097, 0.4268, 0.2421], ["Tl", "8f", 0.1296, 0.4652, 0.0379], ["Tl", "8f", 0.1288, 0.0768, -0.0032], ["Tl", "8f", 0.1511, 0.0538, 0.6985], ["Tl", "8f", 0.1958, 0.0876, 0.3116], ["Tl", "8f", 0.2068, 0.2192, 0.4328], ["Tl", "8f", 0.2276, 0.2342, 0.1242], ["Te", "4e", 0, 0.0923, 0.25], ["Te", "8f", 0.0398, 0.2494, 0.4876], ["Te", "8f", 0.1041, 0.4292, 0.6296], ["Te", "8f", 0.1077, 0.0762, 0.8936], ["Te", "8f", 0.159, 0.4214, 0.3516], ["Te", "8f", 0.2314, 0.2601, 0.7736]], "relaxed_in": "BEEF-vdW", "starting_structure": "a measured one from the Crystallography Open Database", "before_relaxation": {"space_group": "C2/c", "cell": {"a": 15.662, "b": 8.987, "c": 31.196, "beta": 100.76}, "sites": [["Tl", "8f", 0.0086, 0.2388, 0.1425], ["Tl", "8f", 0.0395, 0.2594, 0.8078], ["Tl", "8f", 0.083, 0.0902, 0.5849], ["Tl", "8f", 0.083, 0.4103, 0.9298], ["Tl", "8f", 0.1055, 0.4425, 0.2383], ["Tl", "8f", 0.1348, 0.4749, 0.036], ["Tl", "8f", 0.1456, 0.0757, 0.0003], ["Tl", "8f", 0.1486, 0.0452, 0.695], ["Tl", "8f", 0.195, 0.0964, 0.3124], ["Tl", "8f", 0.2144, 0.2439, 0.4379], ["Tl", "8f", 0.2205, 0.2372, 0.1204], ["Te", "4e", 0, 0.0988, 0.25], ["Te", "8f", 0.0317, 0.2437, 0.4825], ["Te", "8f", 0.1048, 0.41, 0.6284], ["Te", "8f", 0.1131, 0.0634, 0.895], ["Te", "8f", 0.1584, 0.434, 0.3511], ["Te", "8f", 0.2307, 0.2498, 0.774]]}}, "measured": ["Measured at 293 K: a = 15.662 Å, b = 8.987 Å, c = 31.196 Å and β = 100.76° (Černý et al., Acta Crystallographica C, 2002; COD 2012689). The relaxed volume is 16.5% larger. In the measured cell, the relaxed fractional coordinates put every atom within 0.29 Å of its measured place."], "notes_on_the_results": {"notes": ["Relaxed Tl₂Te: space group C2/c, 66 atoms in the primitive cell, 38.09 Å³ per atom, 7.79 g/cm³", "Neighbours: Tl1 has 4 Te at 3.28 to 3.70 Å and 4 Tl at 3.77 to 3.98 Å [1 more Te at 4.41 Å]. Tl2 has 5 Te at 3.35 to 3.94 Å and 6 Tl at 3.77 to 4.10 Å. Tl3 has 3 Te (1 at 3.24, 1 at 3.41 and 1 at 3.51 Å) and 2 Tl at 3.64 and 3.65 Å [TlTe₃, with angles of 92, 93 and 97°]. Tl4 has 5 Te at 3.27 to 3.98 Å and 8 Tl at 3.62 to 4.20 Å. Tl5 has 5 Te at 3.27 to 3.92 Å and 3 Tl (1 at 3.75, 1 at 3.78 and 1 at 3.86 Å). Tl6 has 3 Te (1 at 3.25, 1 at 3.37 and 1 at 3.46 Å) and 3 Tl (2 at 3.62 and 1 at 3.73 Å). Tl7 has 3 Te (1 at 3.33, 1 at 3.35 and 1 at 3.38 Å) and 1 Tl at 3.64 Å [TlTe₃, with angles of 86, 95 and 101°]. Tl8 has 4 Te at 3.25 to 3.77 Å and 3 Tl (1 at 3.65 and 2 at 3.77 Å) [TlTe₄, all to one side, with angles of 72 to 160°; 1 more Te at 4.19 Å]. Tl9 has 6 Te at 3.48 to 3.59 Å [TlTe₆ octahedron, angles 86 to 93°]. Tl10 has 3 Te (1 at 3.26, 1 at 3.37 and 1 at 3.53 Å) and 1 Tl at 3.62 Å [TlTe₃, with angles of 83, 97 and 105°; 1 more Te at 4.23 Å]. Tl11 has 4 Te at 3.32 to 3.78 Å and 1 Tl at 3.73 Å [TlTe₄, all to one side, with angles of 76 to 164°]. Te1 has 10 Tl at 3.50 to 3.94 Å. Te2 and Te3 have 8 Tl at 3.24 to 3.98 Å. Te4 and Te6 have 8 Tl at 3.25 to 3.62 Å. Te5 has 8 Tl at 3.26 to 3.77 Å.", "DFT ends in this structure both from the starting structure and from a learned potential's guess.", "Formation energy: −0.328 eV per atom, from hcp Tl (space group P6_3/mmc) and trigonal Te (space group P3_121).", "Magnetism: no moments survive from a start with parallel spins.", "Band gap (BEEF-vdW): 0.83 eV, direct, at Γ. Spin–orbit coupling, which is left out, may narrow or close this gap. In our tests on 202 insulators with thallium, pooled over methods from PBE and r²SCAN to hybrids and G₀W₀, it took 0.15 eV off the gap in the median, and up to 1.0."]}, "run_times": {"this_calculation": ["The learned potential PET-MAD, first guess at the structure, which DFT may not use (66 atoms): 12 s on 4 vCPUs (Intel Xeon).", "VASP, BEEF-vdW single point, 2 runs (66 atoms, 4 k-points, spin-polarised, light settings): 26 to 63 min each on 32 vCPUs (AMD EPYC).", "The learned potential PET-OMat, finite-difference Hessian to precondition DFT's relaxation, 4 runs (66 atoms): 23 to 25 s each on 4 vCPUs, summing to 97 s.", "VASP, BEEF-vdW relaxation, 4 runs (66 atoms): from 76 min (4 k-points, 3 steps) to 3.4 h (4 k-points, 9 steps) on 32 vCPUs (AMD EPYC), summing to 10 h.", "VASP, BEEF-vdW single point with band energies (66 atoms, 12 k-points, bands at 55 k-points): 4.6 h on 32 vCPUs (AMD EPYC).", "Together these used 521 vCPU-hours."]}}